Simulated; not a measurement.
{"formula": "Zr2TiNi2", "space_group": "P4/mbm", "property": "magnetic ground state among collinear orders", "method": {"name": "r²SCAN", "program": "dft", "known_error": "On metals with no moment on V to Ni or in an f shell in our tests, it told rightly whether a magnet has a net moment or is an antiferromagnet in 4 of 7, gave moments to 7 of 18 that have no magnetic order, and made weak magnets' moments several times too large. Its competing phases and elements may have used any of our builds. Put on one zero, their energies agreed within 0.13 meV per atom in nine of ten, but about one magnetic run in fifty ended in another state."}, "notes": ["The moments are spins alone, and a site's is that within a sphere whose radius is about 0.4 of its atom's shortest bond."], "caution": "Some of these results are doubtful; see the notes after them.", "structure": {"cell": {"a": 7.169, "c": 3.252}, "sites": [["Zr", "4g", 0.1719, 0.6719, 0], ["Ti", "2b", 0, 0, 0.5], ["Ni", "4h", 0.3746, 0.8746, 0.5]], "relaxed_in": "r²SCAN", "starting_structure": "a calculated one from the Alexandria database"}, "values": {"magnetic_order": "antiferromagnetic", "kind_of_order_is_decided_in_this_method": false, "net_moment_μB_per_formula_unit": 0.0, "site_moments_μB": {"Ti": [0.28, -0.28], "Ni": [0.04, -0.04, 0.0]}, "list_of_orders": [{"order": "the ground state's order (spins opposed in half of the Ti–Ti pairs at 5.07 Å)", "energy_meV_per_magnetic_atom": -3.3}, {"order": "parallel spins", "energy_meV_per_magnetic_atom": -1.1}, {"order": "no moments", "energy_meV_per_magnetic_atom": 0}]}, "ground_state": {"method": "r²SCAN", "program": "dft", "energy_above_hull_meV_per_atom": 78}, "notes_on_the_results": {"notes": ["By their coarse meshes of k-points, the list's energies can be several meV off.", "The magnetic order is undecided, since the lowest states are too close to rank with confidence. One of them has a net moment of 0.3 μB per formula unit, and the values are for another. Spins are parallel out to 3.25 Å, and opposed in half of the Ti–Ti pairs at 5.07 Å and in half at 6.02 Å. The spins form alternating (110) layers, 5.1 Å apart. DFT often gives a metal weak moments that the real one lacks, so this one's may not be real.", "This is the lowest state found from 13 collinear starts. The list's distances and energies, per Ti, are from rougher runs with fewer k-points, on the structure relaxed from parallel spins. With the full k-points, and relaxed only where that promised a gain, this state lies 2.1 meV per Ti below the state without moments. Relaxing this order promised next to no gain, so its structure is the one to which the parallel start relaxed."]}}